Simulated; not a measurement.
{"formula": "CaMg8", "space_group": "I4/mmm", "property": "orbital make-up of the electronic states", "method": {"name": "r²SCAN, with Löwdin's projections of the states", "program": "our DFT code", "known_error": "In our tests on 61 crystals, our DFT code and VASP agreed within 0.05 eV on a centre and 1 point on a share nine times in ten, but another choice of orbitals often changes a share by 10 to 60% of itself, and typically moves a centre by 0.1 eV, or by 0.3 for an early metal's d and 0.7 for a metal's p."}, "notes": ["Our DFT code projects the states on free atoms' orbitals, made orthogonal by Löwdin's method, and our own script averages over energy, so counts and shares are approximate.", "Densities of states are of both spins, and are converged to about 5%, except beside narrow peaks and in dips. Those at the Fermi level are averaged over about 0.1 eV, so beside a steep edge they take in its tail.", "The empty d shell of Ca is projected on for the shares, and not for the counts.", "The d shell of Ca is wide enough to take in part of the neighbours' states, so its weight at the Fermi level can be too high."], "caution": "Some of these results are doubtful; see the notes after them.", "values": {"states_at_the_fermi_level_per_eV_per_atom": 0.47, "mean_states_per_eV_per_atom_in_ranges_from_the_fermi_level": {"−1.5 to 0 eV": 0.44, "−0.3 to 0 eV": 0.44, "0 to 0.3 eV": 0.46, "0 to 1.5 eV": 0.47}, "shares_at_the_fermi_level_percent": {"Ca 3d": 19, "the rest": 81}, "states_at_the_fermi_level_per_eV_per_atom_of_its_element": {"Ca 3d": 0.81}}, "structure": {"cell": {"a": 9.697, "c": 4.676}, "sites": [["Ca", "2a", 0, 0, 0], ["Mg", "8h", 0.3257, 0.3257, 0], ["Mg", "8i", 0.3409, 0, 0]], "relaxed_in": "r²SCAN", "starting_structure": "a calculated one from the Alexandria database"}, "ground_state": {"method": "r²SCAN", "program": "our DFT code", "energy_above_hull_meV_per_atom": 41, "magnetic_order": "none"}, "notes_on_the_results": {"notes": ["This analysis names no shell of its elements.", "Within 1.5 eV of the Fermi level the density of states, per eV and atom and averaged over about 0.1 eV, is highest (0.57) at +1.00 eV. Within 1.5 eV of the Fermi level it is lowest (0.41) at −1.40 eV.", "The rest of the states lies in shells that aren't named, such as most elements' outer s, or in no orbital, as between the atoms. At the Fermi level it is so large that the named shells are a poor description. Most metals' empty p shells aren't projected on, so their neighbours' counts and shares take in part of that weight."]}, "run_times": {"this_property": ["Our DFT code, r²SCAN single point with density of states (9 atoms, 9×9×9 k-mesh, 16×16×16 k-mesh for the density of states): 23 s on 16 vCPUs (AMD EPYC)."]}}